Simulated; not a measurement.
{"formula": "Mg3Au2Ge", "space_group": "P4/mmm", "property": "Bader charges", "method": {"name": "r²SCAN, with Bader's analysis of the density", "program": "our DFT code", "known_error": "In our tests on over 100 crystals, our DFT code's and VASP's mean charges of an element differed by 0.01 e in the median, and by about 0.3 e at most, in perchlorates, where our DFT code's match a calculation with all the electrons."}, "notes": ["A Bader charge is not an oxidation state: in a salt it's usually smaller, and in an alloy it also counts how the atoms share the space.", "Our own script averages the atoms' charges, and gives any maximum of the density on a bond between two like atoms of a non-metal or metalloid to those atoms.", "Electrons between the atoms, as in an electride, count as an atom's unless the density has a maximum there.", "The values leave out spin–orbit coupling."], "structure": {"cell": {"a": 3.295, "c": 9.924}, "sites": [["Mg", "1a", 0, 0, 0], ["Mg", "2g", 0, 0, 0.3251], ["Au", "2h", 0.5, 0.5, 0.1632], ["Ge", "1d", 0.5, 0.5, 0.5]], "relaxed_in": "r²SCAN", "starting_structure": "a calculated one from the Alexandria database"}, "values": {"mean_charges_e": {"Mg": 1.61, "Au": -1.7, "Ge": -1.43}, "mean_basin_volumes_Å3": {"Mg": 5.9, "Au": 30.1, "Ge": 29.9}}, "ground_state": {"method": "r²SCAN", "program": "our DFT code", "energy_above_hull_meV_per_atom": 78, "magnetic_order": "none"}, "run_times": {"this_property": ["Our DFT code, r²SCAN single point with Bader charges (6 atoms, 864 k-points): 16 s on 4 vCPUs (AMD EPYC)."]}}